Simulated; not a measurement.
{"film": "Ru", "face": "Ru(10-15)", "precursor": "Ru(dmpd)2", "co_reactants": ["CH3OH"], "abbreviations": {"dmpd": "2,4-dimethylpentadienyl, C7H11", "Hdmpd": "2,4-dimethyl-1,3-pentadiene, C7H12"}, "about": "A calculated cycle of thermal atomic layer deposition (ALD), in growth on one face of the film itself, so it says nothing of nucleation on another material. Its values are calculated, and use a measurement only where they say so. The precursor and the process may never have been tried, and volatility wasn't calculated. * marks an adsorbed species, (g) a gas and (s) a solid. Formulas show which atoms are joined, and no multiple bonds.", "caveat": "In rev-vdW-DF2's tests of this slab with Cl, CO and an adatom, a finer k-mesh than the energies' moved an energy of adsorption by up to 0.01 eV (0.6%), a wider cell (where the site was the same) by 0.01 eV (0.6%), and more held layers by 0.13 eV (7.0%), where the percentages are of those energies' mean size.", "series": ["Thermal ALD on Ru(10-15) with CH3OH, in which the metal's precursor changes", "Thermal ALD on Ru(10-15) from Ru(dmpd)2, in which the co-reactant changes", "Thermal ALD from Ru(dmpd)2 and CH3OH, in which the film or its face changes"], "conditions": "Ru(dmpd)2 at 10 Pa for 2 s, then CH3OH at 100 Pa for 10 s, each followed by 5 s in vacuum.", "method": {"slab": "The slab was cut from the crystal at rev-vdW-DF2's lattice (a = 2.711, c = 4.276 Å), and is 7.2 Å thick, with its lowest 50% of atoms held. It has narrow (0001) terraces, between steps of both close-packed sorts.", "dft": "Plane-wave PAW DFT in our DFT code. Each adsorbed fragment and each step was calculated alone on a slab about 11 to 14 Å wide. Learned potentials proposed poses and paths, and rev-vdW-DF2 gave the structures and the adsorbates' harmonic vibrations. r²SCAN+rVV10, optB88-vdW and RPBE are single points on those. optB88-vdW is close kin to rev-vdW-DF2, so their agreement shows little. RPBE has no dispersion, and can leave a molecule unbound on those structures, which acts as a false barrier to its landing, so its kinetics means little for bulky precursors.", "network": "The steps were listed by rule: the loss of each ligand, the scissions of small fragments, chosen transfers of H and of ligands, and the ways to volatile products. A step outside that list may be faster. A metal complex or silane that any of our cycles doses is taken only in the pose in which it lands, even where a step makes it on the face. Some have a form that is lower by 0.2 to about 2 eV, so such a step can be far too slow. A larger ligand breaks down only by the one or two routes that a rough search with the learned potential PET-MAD found easiest, and takes H in one order. That choice matters: for one Ru precursor, adding other cycles' carbon fragments cut the growth 7 to 600 times, and the precursor's own deposition thousands of times.", "rates": "Harmonic transition-state theory, on the adsorbates' own modes less a saddle's lowest, with those under 50 cm⁻¹ raised to that, and ideal gases with their full entropy. There's no tunnelling, and equivalent paths count once. Diffusion and a molecule's landing in its adsorbed state are assumed to have no barrier. An atom joins or leaves a solid, with no barrier, as a bare adatom. On a flat face a lone one usually lies well above the solid, so the last ligand may leave more easily at a real step or island. A metal atom can also do so with one of the face's O, as at a kink, and in a further run with one halogen. Either can give etching, which may or may not be real. Where DFT's layers of a compound film's own elements, or of Al or Zn, gather into islands, atoms also pass straight between those and the solids, which can speed etching as well as growth, though a step's values are a lone adatom's. Other atoms first have to leave theirs.", "simulation": "Our own mean-field rate equations, with 15 sites a nm² and nothing fitted to measurements, ran from the clean face for up to 100 cycles. Residues can go on building up for thousands, so even a growth that isn't marked as still changing may later fall, or stop. By-products never return, one with a metal, Si or B but no C or H leaves no faster than its vapour pressure in that functional allows (where it isn't also a reactant, and the calculated solids and 100 Pa of O2 can make it up; RPBE's is often many powers of ten above the others', and can give false etching), and the face keeps its structure. In a cycle, residues stay on top and block the face, and a solid that their chemical potentials favour is only noted. The precursor was also run by itself, on the steps that all its cycles on this face share, and once more with its metal's carbides, nitrides, oxides and phosphides free to grow and one atomic layer of the film within reach. Any carbon of its own can also become graphite, with no barrier, in a third such run, and in no other. In those three its own O, and its N except on a nitride, are crowded as its other fragments are. No other solid has a surface of its own, so the model can miss the growth of an oxide that ends a real window. The cycles ended sooner only where they repeated exactly, or were very slow to integrate. Any others are marked as still changing if their deposit varied by over 5% plus 0.005 atoms a nm² in the last 30, unless they swing. A swing's mean can depend on the time steps. Bare foreign adatoms that are under 1e-20 a site name no solid, unless the face also holds islands of them, or bare carbon chains.", "crowding": "A fragment's binding weakens as in DFT's layers of it, or of one with the same two or more atoms other than H, and steeply beyond the densest, which a small cell can make too sharp for a large ligand. Any other, and NH3, is raised by the layer's spreading pressure times its van der Waals footprint, and if it's volatile by at most its binding. Any attraction in DFT's layers is left out, unless single atoms gather into islands. A gas with a calculated vapour pressure counts as volatile above 1e-4 Pa, a sharp switch that can itself start or stop the growth. Only this cycle's own layers lend their curves, so another cycle on this face may crowd the same fragment differently. A molecule that may lie on top of the layer takes almost no room, so one that evaporates slowly can pile up past a layer. A metal complex's saddle is raised as its reactants are, and any other by the mean of its two sides. There are no hydrogen bonds between unlike species, so NH3 and H2O are hindered too much. In 5678 of our rev-vdW-DF2 calculations of a fragment or a saddle in a layer of another, made after this rule was chosen, the mean rise was 0.52 eV, and 0.80 eV by this rule, whose mean error was 0.50 eV (77% of the rises' mean size). 40% of those layers were of O, CO, Cl or F, and 75% on pure metals. A full layer can jam, since a step's products need their whole size in it, which can give a false lack of growth. Growth can be very sensitive to those sizes: making one residue 7% smaller cut one cycle's a hundredfold, and giving fragments that differ only in H their own sizes, in place of one, moved some onsets by over 200 K, in several functionals alike. The model also assumes that H crowds only H, that bare metal atoms crowd only each other, that a co-reactant's own O, N, halogen, Si, B, Al or Zn species crowd only each other (but for O beside a halide or oxide precursor), and that all the rest crowd each other. In DFT's layers those groups do crowd each other. The assumption stands in for a real layer's defects and for reactions on top of it, so the groups' amounts can add up to more than a real face holds. One further run has a single group. Where a layer was calculated in two cells, and its lone fragment binds more strongly in the wider one than in the narrower, that gain is left out, as is any smaller repulsion."}, "checks_against_measurements": ["This model missed our pass mark against published processes (70% of each outcome right, and temperatures within 50 K, better than guessing their median and 75% in order). So did an earlier version, whose cases guided its changes. It ran at its own doses, on flat faces, and is fitted to no case, but wasn't built blind to any. Growth counted, self-limited or not, at any temperature that the paper tried, unless one foreign solid stayed favoured. The figures are rev-vdW-DF2's. Its new cases are too few for a pass. Of 6 processes that grew the metal, it grew it in 3, but all of those are just old cases with one more dose. In 6 that grew an oxide or a nitride, it grew no metal, but nothing else either. For 7 precursors, its temperatures of decomposition were a mean 219 K from the published ones (42% of the absolute temperature; +162 K with its sign), or 120 K (23%; +40 K) if their carbon can become graphite, against 85 K for guessing their median. Many of the published ones are only upper bounds, and one is disputed. On the old cases, which are no test of the changes, it grew the metal in 19 of the 24 that did (RPBE in 4, and rev-vdW-DF2 in 2 if every adsorbate crowds every other), and wrongly in 3 of the 11 that didn't. It was off by 78 K (16%; +58 K) in 18 lowest reported temperatures of growth, against 47 K for guessing, and by 267 K (50%; +255 K) in 8 of decomposition, or 126 K (24%; +37 K) with graphite, against 86 K. Temperatures outside 50 to 650 °C count as those ends, and without graphite 9 of the 15 precursors didn't decompose below 650 °C. Most of the processes that grew the metal burn the ligands of Ru, Rh or Ir, and none confirms the model's growth from a chloride, or of a silicide or an aluminide.", "Against the tabulated enthalpies of 26 whole reactions of 12 precursors (halides, carbonyls and RuO₄), for each molecule of precursor, the mean absolute error was 1.57 eV (47% of the mean size) in rev-vdW-DF2, 1.59 (47%) in r²SCAN+rVV10, 1.94 (57%) in optB88-vdW and 1.76 (52%) in RPBE. Every one was too far uphill in every method, so the methods' spread doesn't show this error. VASP repeated three of them in all but RPBE, and was a further 0.05 to 0.36 eV uphill (2% to 13% of the error). In rev-vdW-DF2, 93 differences between them of over 0.3 eV (5.1 on average) were 15% off, and 95% had the right sign. So rev-vdW-DF2 missed our pass mark (0.5 eV and 15%). For 3 that burn two precursors' ligands, the mean absolute error was 5.53 eV (8.9% of the mean size) in rev-vdW-DF2, 4.46 (7.1%) in r²SCAN+rVV10, 5.67 (9.1%) in optB88-vdW and 4.88 (7.8%) in RPBE. So rev-vdW-DF2 missed our pass mark (the same).", "Against 15 barriers of small molecules on Ru, Rh, Ir and NiAl, derived from measurements (three are those of functionals that match molecular beams, one of them RPBE), the mean absolute error was 0.41 eV (46% of the mean size) in rev-vdW-DF2, 0.50 (55%) in r²SCAN+rVV10, 0.35 (39%) in optB88-vdW and 0.16 (18%) in RPBE. On average rev-vdW-DF2 put the 7 from the gas 0.56 eV (77%) too low, the 5 splittings on the surface 0.29 eV (31%) too low and the 3 recombinations 0.28 eV (22%) too high. In rev-vdW-DF2, 29 differences between them of over 0.2 eV (0.87 on average) were 58% off, and 86% had the right sign. So rev-vdW-DF2 missed our pass mark (0.2 eV and 25%, with differences under 50% off and 85% right in sign). RPBE met it. Trends between faces are barely tested. No measured case had a halogen, a precursor or a large ligand, or was on Mo or a silicide.", "Against 9 binding energies of H, O and small molecules on Ru, Rh and Ir, derived from measurements, the mean absolute error was 0.33 eV (29% of the mean size) in rev-vdW-DF2, 0.49 (43%) in r²SCAN+rVV10, 0.33 (29%) in optB88-vdW and 0.29 (25%) in RPBE. In rev-vdW-DF2, all of them were too strong. RPBE's error is mostly that of NH₃ and two alkanes, which it binds too weakly or not at all. In rev-vdW-DF2, 7 differences between them of over 0.2 eV (0.61 on average) were 25% off, and 100% had the right sign. So rev-vdW-DF2 missed our pass mark (0.2 eV and 25%, with differences under 50% off and 85% right in sign). Trends between faces are barely tested. No measured case had a halogen, a precursor or a large ligand, or was on Mo or a compound."], "this_network": {"fragments": 75, "steps": {"with a saddle": 101, "with no saddle on their lowest proposed path": 1, "with an estimated top": 2}, "layers": 11}, "how_steps_are_given": "Each functional's list is the reaction energy and the barrier (electronic, in eV), and log10 of the rate constant per second at 200, 300 and 400 °C. All are for the bare face, and count from reactants that lie apart, so crowding changes them. A rate is the constant times each reactant's coverage, and a landing's is for one site at its dose's pressure. The bonds and the prefactor are rev-vdW-DF2's, and the prefactor goes with the electronic barrier at 300 °C. The lists of fastest steps rank only scissions, chosen transfers and desorption, and not additions or most other reverse steps, which may be faster.", "cycle": {"simulation": "rev-vdW-DF2's at 400 °C", "outcome": "no growth of Ru, with solid C favoured", "route": "A closed route for one unit of film, which doesn't run at any useful rate. It's pieced together from the commonest steps in any of that simulation's cycles, with a preference for taking up a co-reactant and for ordinary by-products.", "net": {"reaction": "Ru(dmpd)2(g) + CH3OH(g) → Ru(s) + 2 Hdmpd(g) + HCHO(g)", "electronic energy, and free energy at 200, 300 and 400 °C with each gas at 1 bar, in eV": {"rev-vdW-DF2": [-0.06, -1.33, -1.57, -1.81], "r²SCAN+rVV10": [0.13, -1.14, -1.38, -1.62], "optB88-vdW": [-0.14, -1.4, -1.65, -1.89], "RPBE": [-0.65, -1.92, -2.16, -2.4]}, "agreement": "The functionals agree on the sign at 300 °C, where they differ by up to 0.78 eV, or 46% of its mean size.", "by_other_methods": {"about": "Enthalpy at 298 K, partly from measurement. The gases and the solid's free atoms are in each method, in Gaussians, with rev-vdW-DF2's vibrations. The atoms condense by their elements' measured enthalpies of sublimation (CRC Handbook, 2000), and a compound forms from its elements in rev-vdW-DF2. It has no spin–orbit coupling, whose lowering of a heavy atom would put deposition further downhill. No rate or simulation uses it. Against the tabulated enthalpies of 12 reductions of gaseous halides and oxides by H₂, the mean absolute error was 0.46 eV (20% of the mean size) in ωB97M-V, 0.55 (23%) in ωB97M(2) and 0.35 (15%) in CCSD(T). So ωB97M-V missed our pass mark (0.5 eV and 15%). On the 26 reactions by which the slabs' methods were checked, the mean absolute error was 0.72 eV (21% of the mean size) in ωB97M-V, 0.85 (25%) in ωB97M(2) and 0.32 (9.4%) in CCSD(T). On the 3 that burn ligands, the mean absolute error was 1.68 eV (2.7% of the mean size) in ωB97M-V, 1.68 (2.7%) in ωB97M(2) and 0.32 (2.1%) in CCSD(T) (on the 1 that gave a value). No scored case had Rh or Ir.", "enthalpy_at_25_°C_eV": {"CCSD(T)": 0.02, "ωB97M-V": -0.51, "ωB97M(2)": 0.38}}}, "doses": [{"dose": "Ru(dmpd)2", "sum": "Ru(dmpd)2(g) + 2 H* → Ru(s) + 2 Hdmpd(g)", "steps": [{"step": "Ru(dmpd)2(g) → Ru(dmpd)2*", "rev-vdW-DF2": [-4.76, 0.0, 3.7, 3.6, 3.6], "r²SCAN+rVV10": [-5.45, 0.0, 3.7, 3.6, 3.6], "optB88-vdW": [-4.5, 0.0, 3.7, 3.6, 3.6], "RPBE": [-1.31, 0.0, 3.7, 3.6, 3.6]}, {"step": "Ru(dmpd)2* → Ru(dmpd)* + dmpd*", "note": "Its top is the highest of several saddles.", "rev-vdW-DF2": [-2.25, 0.26, 10.1, 10.5, 10.7], "r²SCAN+rVV10": [-2.39, 0.33, 9.4, 9.9, 10.2], "optB88-vdW": [-2.39, 0.22, 10.5, 10.8, 11.0], "RPBE": [-2.77, 0.17, 11.0, 11.2, 11.4], "bonds_at_the_saddle": "Ru–C 2.20 Å", "log10_prefactor": 12.7}, {"step": "Ru(dmpd)* → Ru* + dmpd*", "rev-vdW-DF2": [-0.26, 0.26, 9.8, 10.3, 10.6], "r²SCAN+rVV10": [-0.3, 0.26, 9.9, 10.3, 10.7], "optB88-vdW": [-0.23, 0.25, 9.9, 10.4, 10.7], "RPBE": [-0.23, 0.39, 8.5, 9.2, 9.7], "bonds_at_the_saddle": "Ru–C 2.69 Å", "log10_prefactor": 12.6}, {"step": "dmpd* + H* → Hdmpd*", "times": "2", "rev-vdW-DF2": [0.65, 0.83, 3.9, 5.5, 6.6], "r²SCAN+rVV10": [0.75, 0.89, 3.2, 4.9, 6.1], "optB88-vdW": [0.56, 0.86, 3.6, 5.2, 6.4], "RPBE": [0.43, 0.79, 4.3, 5.8, 6.9], "bonds_at_the_saddle": "C–H 1.53 Å", "log10_prefactor": 12.8}, {"step": "Hdmpd* → Hdmpd(g)", "times": "2", "rev-vdW-DF2": [3.23, 3.23, -15.3, -9.4, -5.2], "r²SCAN+rVV10": [3.68, 3.68, -20.1, -13.3, -8.6], "optB88-vdW": [3.18, 3.18, -14.7, -8.9, -4.8], "RPBE": [1.56, 1.56, 2.4, 5.3, 7.2], "log10_prefactor": 19.0}, {"step": "Ru* → Ru(s)", "reaction_energy_eV": {"rev-vdW-DF2": -0.42, "r²SCAN+rVV10": -0.42, "optB88-vdW": -0.39, "RPBE": -0.36}}]}, {"dose": "CH3OH", "sum": "CH3OH(g) → HCHO(g) + 2 H*", "steps": [{"step": "CH3OH(g) → CH3OH*", "rev-vdW-DF2": [-1.02, 0.0, 5.2, 5.1, 5.1], "r²SCAN+rVV10": [-1.19, 0.0, 5.2, 5.1, 5.1], "optB88-vdW": [-1.04, 0.0, 5.2, 5.1, 5.1], "RPBE": [-0.41, 0.0, 5.2, 5.1, 4.9]}, {"step": "CH3OH* → CH3O* + H*", "rev-vdW-DF2": [-0.82, 0.4, 10.6, 11.0, 11.3], "r²SCAN+rVV10": [-0.89, 0.45, 10.1, 10.6, 10.9], "optB88-vdW": [-0.83, 0.46, 10.0, 10.5, 10.9], "RPBE": [-0.75, 0.58, 8.8, 9.5, 10.0], "bonds_at_the_saddle": "O–H 1.34 Å", "log10_prefactor": 14.6}, {"step": "CH3O* → HCHO* + H*", "rev-vdW-DF2": [-0.09, 0.55, 8.2, 8.9, 9.4], "r²SCAN+rVV10": [-0.16, 0.52, 8.6, 9.2, 9.7], "optB88-vdW": [-0.02, 0.67, 6.9, 7.9, 8.5], "RPBE": [-0.01, 0.69, 6.8, 7.7, 8.4], "bonds_at_the_saddle": "C–H 1.50 Å", "log10_prefactor": 13.8}, {"step": "HCHO* → HCHO(g)", "rev-vdW-DF2": [1.82, 1.82, -2.0, 1.2, 3.4], "r²SCAN+rVV10": [2.06, 2.06, -4.6, -0.9, 1.6], "optB88-vdW": [1.79, 1.79, -1.7, 1.4, 3.6], "RPBE": [1.2, 1.2, 4.5, 6.6, 8.1], "log10_prefactor": 17.2}]}]}, "competing_reactions": {"fastest_steps_of_each_reactant_and_ligand": {"Ru(dmpd)2*": [{"step": "Ru(dmpd)2* → Ru(CH3C(CH)CHC(CH2)CH3)(dmpd)* + H*", "rev-vdW-DF2": [-1.43, 0.11, 12.8, 12.8, 12.8], "r²SCAN+rVV10": [-1.58, 0.15, 12.4, 12.5, 12.6], "optB88-vdW": [-1.47, 0.13, 12.5, 12.6, 12.7], "RPBE": [-1.51, 0.09, 13.0, 13.0, 13.0], "bonds_at_the_saddle": "C–H 1.39 Å", "log10_prefactor": 13.8}, {"step": "Ru(dmpd)2* → Ru(dmpd)* + dmpd*", "values": "as above"}, {"step": "Ru(dmpd)2* → Ru(CH3C(CH2)CHC(CH2)CH2)(dmpd)* + H*", "rev-vdW-DF2": [-1.42, 0.75, 5.8, 7.0, 7.8], "r²SCAN+rVV10": [-1.6, 0.79, 5.4, 6.6, 7.5], "optB88-vdW": [-1.44, 0.78, 5.5, 6.7, 7.6], "RPBE": [-1.55, 0.64, 7.0, 7.9, 8.6], "bonds_at_the_saddle": "C–H 1.44 Å", "log10_prefactor": 13.6}, {"step": "Ru(dmpd)2* → Ru(dmpd)2(g)", "rev-vdW-DF2": [4.76, 4.76, -34.1, -25.0, -18.6], "r²SCAN+rVV10": [5.45, 5.45, -41.4, -31.0, -23.8], "optB88-vdW": [4.5, 4.5, -31.3, -22.7, -16.7], "RPBE": [1.31, 1.31, 2.7, 5.4, 7.2], "log10_prefactor": 16.9}], "CH3OH*": [{"step": "CH3OH* → CH3O* + H*", "values": "as above"}, {"step": "CH3OH* → CH2OH* + H*", "rev-vdW-DF2": [-0.44, 0.41, 9.1, 9.5, 9.9], "r²SCAN+rVV10": [-0.52, 0.39, 9.3, 9.7, 10.0], "optB88-vdW": [-0.37, 0.52, 7.8, 8.5, 9.0], "RPBE": [-0.26, 0.63, 6.7, 7.5, 8.2], "bonds_at_the_saddle": "C–H 1.45 Å", "log10_prefactor": 13.1}, {"step": "CH3OH* → CH3OH(g)", "rev-vdW-DF2": [1.02, 1.02, 5.9, 7.6, 8.8], "r²SCAN+rVV10": [1.19, 1.19, 4.0, 6.1, 7.5], "optB88-vdW": [1.04, 1.04, 5.7, 7.4, 8.6], "RPBE": [0.41, 0.41, 12.4, 13.0, 13.1], "log10_prefactor": 16.6}], "dmpd*": [{"step": "dmpd* → CH3C(CH)CHC(CH2)CH3* + H*", "rev-vdW-DF2": [0.35, 0.79, 6.3, 7.6, 8.5], "r²SCAN+rVV10": [0.31, 0.82, 6.0, 7.3, 8.3], "optB88-vdW": [0.52, 0.83, 5.9, 7.3, 8.2], "RPBE": [0.62, 0.77, 6.6, 7.8, 8.7], "log10_prefactor": 14.5}, {"step": "dmpd* → CH3C(CH2)CHC(CH2)CH2* + H*", "rev-vdW-DF2": [-0.07, 0.77, 6.0, 7.2, 8.1], "r²SCAN+rVV10": [-0.17, 0.78, 5.9, 7.1, 8.0], "optB88-vdW": [0.03, 0.84, 5.2, 6.5, 7.5], "RPBE": [0.08, 0.9, 4.6, 6.0, 7.1], "log10_prefactor": 13.9}]}, "the_precursor_alone": {"about": "One dose and purge of the precursor on the clean face at 400 °C, in rev-vdW-DF2's simulation.", "gases_given_off_less_taken_up_per_nm2": {"H2(g)": 14, "Ru(dmpd)2(g)": -1.4, "Hdmpd(g)": 0.16}, "left_on_each_nm2": {"C2*": 8.9}, "one_of_its_routes": "Ru(dmpd)2(g) → Ru(s) + 11 H2(g) + 7 C2*", "steps": [{"step": "Ru(dmpd)2(g) → Ru(dmpd)2*", "values": "as above"}, {"step": "Ru(dmpd)2* → Ru(CH3C(CH)CHC(CH2)CH3)(dmpd)* + H*", "values": "as above"}, {"step": "Ru(CH3C(CH)CHC(CH2)CH3)(dmpd)* → Ru(dmpd)* + CH3C(CH)CHC(CH2)CH3*", "rev-vdW-DF2": [-0.47, 1.1, 1.9, 4.0, 5.5], "r²SCAN+rVV10": [-0.51, 1.23, 0.6, 2.9, 4.5], "optB88-vdW": [-0.4, 1.08, 2.2, 4.2, 5.6], "RPBE": [-0.64, 0.8, 5.1, 6.6, 7.7], "bonds_at_the_saddle": "Ru–C 3.05 Å", "log10_prefactor": 13.7}, {"step": "Ru(dmpd)* → Ru* + dmpd*", "values": "as above"}, {"step": "dmpd* → CH3C(CH)CHC(CH2)CH3* + H*", "values": "as above"}, {"step": "CH3C(CH)CHC(CH2)CH3* → CH3C(CH)CHC(CH)CH3* + H*", "times": "2", "rev-vdW-DF2": [-0.36, 0.34, 9.5, 10.1, 10.5], "r²SCAN+rVV10": [-0.39, 0.37, 9.2, 9.8, 10.3], "optB88-vdW": [-0.4, 0.32, 9.7, 10.2, 10.6], "RPBE": [-0.4, 0.32, 9.8, 10.3, 10.7], "bonds_at_the_saddle": "C–H 1.59 Å", "log10_prefactor": 13.1}, {"step": "CH3C(CH)CHC(CH)CH3* → CH3C(C)CHC(CH)CH3* + H*", "times": "2", "rev-vdW-DF2": [-0.78, 0.25, 11.8, 12.1, 12.3], "r²SCAN+rVV10": [-0.95, 0.25, 11.8, 12.1, 12.3], "optB88-vdW": [-0.5, 0.37, 10.5, 11.0, 11.4], "RPBE": [-0.29, 0.34, 10.9, 11.3, 11.6], "bonds_at_the_saddle": "C–H 1.44 Å", "log10_prefactor": 14.3}, {"step": "CH3C(C)CHC(CH)CH3* → CH3C(CH)CHC(C)CH2* + H*", "times": "2", "rev-vdW-DF2": [-0.34, 0.08, 12.6, 12.7, 12.7], "r²SCAN+rVV10": [-0.32, 0.08, 12.6, 12.7, 12.7], "optB88-vdW": [-0.48, 0.12, 12.2, 12.3, 12.4], "RPBE": [-0.63, 0.12, 12.2, 12.3, 12.4], "bonds_at_the_saddle": "C–H 1.42 Å", "log10_prefactor": 13.4}, {"step": "CH3C(CH)CHC(C)CH2* → CH3C(C)CHC(C)CH2* + H*", "times": "2", "rev-vdW-DF2": [-0.95, 0.59, 8.1, 9.0, 9.7], "r²SCAN+rVV10": [-1.08, 0.63, 7.7, 8.7, 9.4], "optB88-vdW": [-0.85, 0.65, 7.5, 8.5, 9.2], "RPBE": [-0.65, 0.65, 7.5, 8.5, 9.2], "bonds_at_the_saddle": "C–H 1.66 Å", "log10_prefactor": 14.2}, {"step": "CH3C(C)CHC(C)CH2* → CH3C(C)CH* + CH2CC*", "times": "2", "rev-vdW-DF2": [0.24, 1.2, 1.1, 3.3, 4.9], "r²SCAN+rVV10": [0.21, 1.31, -0.1, 2.3, 4.0], "optB88-vdW": [0.19, 1.14, 1.6, 3.8, 5.3], "RPBE": [0.02, 1.06, 2.5, 4.5, 5.9], "bonds_at_the_saddle": "C–C 2.06 Å", "log10_prefactor": 13.8}, {"step": "CH3C(C)CH* → CH2C(C)CH* + H*", "times": "2", "rev-vdW-DF2": [0.26, 0.79, 5.4, 6.6, 7.5], "r²SCAN+rVV10": [0.2, 0.78, 5.5, 6.7, 7.6], "optB88-vdW": [0.32, 0.89, 4.4, 5.8, 6.8], "RPBE": [0.4, 0.94, 3.8, 5.3, 6.4], "bonds_at_the_saddle": "C–H 1.50 Å", "log10_prefactor": 13.6}, {"step": "CH2C(C)CH* → CH2C(C)C* + H*", "times": "2", "rev-vdW-DF2": [-0.11, 0.54, 9.0, 9.8, 10.3], "r²SCAN+rVV10": [-0.21, 0.5, 9.4, 10.1, 10.6], "optB88-vdW": [-0.01, 0.66, 7.7, 8.7, 9.4], "RPBE": [0.01, 0.69, 7.4, 8.5, 9.2], "bonds_at_the_saddle": "C–H 1.65 Å", "log10_prefactor": 14.5}, {"step": "CH2C(C)C* → CHC(C)C* + H*", "times": "2", "rev-vdW-DF2": [0.63, 1.08, 3.4, 5.1, 6.3], "r²SCAN+rVV10": [0.61, 1.11, 3.1, 4.9, 6.1], "optB88-vdW": [0.7, 1.19, 2.2, 4.2, 5.5], "RPBE": [0.7, 1.22, 2.0, 4.0, 5.3], "bonds_at_the_saddle": "C–H 1.72 Å", "log10_prefactor": 14.7}, {"step": "CHC(C)C* → CHCC* + C*", "times": "2", "rev-vdW-DF2": [-1.18, 0.61, 7.2, 8.3, 9.1], "r²SCAN+rVV10": [-1.29, 0.68, 6.5, 7.8, 8.6], "optB88-vdW": [-1.16, 0.69, 6.4, 7.6, 8.5], "RPBE": [-1.2, 0.67, 6.6, 7.8, 8.6], "bonds_at_the_saddle": "C–C 1.91 Å", "log10_prefactor": 13.7}, {"step": "CH2CC* → CHCC* + H*", "times": "2", "rev-vdW-DF2": [0.16, 0.85, 5.6, 7.0, 8.0], "r²SCAN+rVV10": [0.1, 0.86, 5.6, 7.0, 8.0], "optB88-vdW": [0.21, 0.94, 4.7, 6.3, 7.4], "RPBE": [0.24, 0.93, 4.9, 6.4, 7.5], "bonds_at_the_saddle": "C–H 1.56 Å", "log10_prefactor": 14.5}, {"step": "CHCC* → C2* + CH*", "times": "4", "rev-vdW-DF2": [-0.59, 1.07, 2.0, 3.9, 5.2], "r²SCAN+rVV10": [-0.72, 1.1, 1.6, 3.6, 5.0], "optB88-vdW": [-0.48, 1.13, 1.3, 3.3, 4.8], "RPBE": [-0.44, 1.18, 0.7, 2.9, 4.4], "bonds_at_the_saddle": "C–C 2.01 Å", "log10_prefactor": 13.3}, {"step": "CH* → C* + H*", "times": "4", "rev-vdW-DF2": [-0.01, 0.87, 5.1, 6.5, 7.5], "r²SCAN+rVV10": [-0.07, 0.88, 5.0, 6.5, 7.5], "optB88-vdW": [0.03, 0.93, 4.4, 6.0, 7.1], "RPBE": [0.01, 0.92, 4.6, 6.1, 7.2], "bonds_at_the_saddle": "C–H 1.57 Å", "log10_prefactor": 14.2}, {"step": "2 C* → C2*", "times": "3", "rev-vdW-DF2": [-0.15, 1.61, -4.4, -1.4, 0.7], "r²SCAN+rVV10": [-0.09, 1.7, -5.4, -2.3, 0.0], "optB88-vdW": [-0.25, 1.46, -2.9, -0.1, 1.8], "RPBE": [-0.17, 1.54, -3.7, -0.8, 1.2], "bonds_at_the_saddle": "C–C 2.25 Å", "log10_prefactor": 12.7}, {"step": "2 H* → H2*, with no saddle by assumption", "times": "11", "note": "Many starts of H2* fell apart as they relaxed on the learned potential PET-MAD, so the simulation lets it split and rejoin with no saddle, beside any path that has one. DFT didn't test that.", "reaction_energy_eV": {"rev-vdW-DF2": 0.68, "r²SCAN+rVV10": 0.75, "optB88-vdW": 0.67, "RPBE": 0.64}}, {"step": "H2* → H2(g)", "times": "11", "rev-vdW-DF2": [0.61, 0.61, 7.9, 9.0, 9.7], "r²SCAN+rVV10": [0.76, 0.76, 6.3, 7.6, 8.5], "optB88-vdW": [0.55, 0.55, 8.5, 9.5, 10.1], "RPBE": [0.41, 0.41, 10.0, 10.7, 11.1], "log10_prefactor": 14.3}, {"step": "Ru* → Ru(s)", "values": "as above"}]}, "by_thermodynamics": {"about": "Each reactant's most favourable overall reaction by itself or with the film, whatever its rate, among the calculated solids and this network's gases, by rev-vdW-DF2's free energy at 300 °C.", "Ru(dmpd)2": {"reaction": "Ru(dmpd)2(g) → Ru(s) + 17/2 C(s) + 11/2 CH4(g)", "electronic energy, and free energy at 200, 300 and 400 °C with each gas at 1 bar, in eV": {"rev-vdW-DF2": [-5.66, -8.75, -9.32, -9.88], "r²SCAN+rVV10": [-5.77, -8.85, -9.43, -9.98], "optB88-vdW": [-5.76, -8.85, -9.42, -9.97], "RPBE": [-5.35, -8.43, -9.01, -9.56]}, "agreement": "The functionals agree on the sign at 300 °C, where they differ by up to 0.42 eV, or 5% of its mean size."}, "CH3OH": {"reaction": "CH3OH(g) → 1/4 CO2(g) + 3/4 CH4(g) + 1/2 H2O(g)", "electronic energy, and free energy at 200, 300 and 400 °C with each gas at 1 bar, in eV": {"rev-vdW-DF2": [-0.68, -0.99, -1.04, -1.09], "r²SCAN+rVV10": [-0.7, -1.01, -1.06, -1.11], "optB88-vdW": [-0.68, -0.99, -1.04, -1.1], "RPBE": [-0.78, -1.09, -1.15, -1.2]}, "agreement": "The functionals agree on the sign at 300 °C, where they differ by up to 0.11 eV, or 10% of its mean size."}}, "decomposition_in_the_gas": {"method": "Single points in Gaussian bases in our DFT code, on PBE0-D3(BJ) structures, for the single steps that a search with the learned potential OrbMol-v2 found likeliest. Saddles have transition-state theory's rates, and bonds that break without one a ceiling, from rejoining at every collision. The rates are for 10 Pa of the vapour in 100 Pa of N2, and are forward ones alone, so less is lost where the products rejoin. Surfaces, chains and routes of several steps aren't counted, and can be far faster. Against 5 measured rates of silanes' and aluminium alkyls' eliminations at high pressure, the rates were off by a mean factor of 18.1 in ωB97M-V, 19.8 in PBE0-D3(BJ) and 86.0 in r²SCAN-D4. As free-energy barriers, in ωB97M-V, 8 differences between them of over 0.2 eV (0.68 on average) were 29% off, and 100% had the right sign. So ωB97M-V missed our pass mark (tenfold, with differences under 50% off and 85% right in sign). No transition metal's rate was checked, nor the slowing at low pressure. These rates aren't in the simulation.", "Ru(dmpd)2": {"fastest_at_400_°C": "Ru(dmpd)2 → Ru(CH3C(CH2)CHC(CH2)CH2) + Hdmpd", "log10 of a ceiling on the calculated channels' forward rate per second at 200, 300 and 400 °C": {"ωB97M-V": [-21.6, -14.0, -8.7], "PBE0-D3(BJ)": [-21.3, -13.8, -8.5], "r²SCAN-D4": [-21.9, -14.2, -8.9], "ωB97M(2)": [-26.0, -18.2, -12.5], "CCSD(T)": [-24.2, -16.2, -10.5]}}, "CH3OH": {"fastest_at_400_°C": "CH3OH → CH3 + OH", "log10 of a ceiling on the calculated channels' forward rate per second at 200, 300 and 400 °C": {"ωB97M-V": [-27.2, -20.1, -15.0], "PBE0-D3(BJ)": [-26.3, -19.3, -14.4], "r²SCAN-D4": [-24.5, -17.9, -13.2], "ωB97M(2)": [-27.5, -20.3, -15.2], "CCSD(T)": [-26.8, -19.7, -14.8]}}}}, "simulated_growth": {"about": "Simulated every 25 °C. Growth is the metal's atoms a nm² in the last cycle, and counts from 0.15. It's unlimited, as in chemical vapour deposition, if it's over 30 or if a dose of the precursor by itself still deposits over a quarter as much after 200 to 1,900 s of it, on the shared steps, which lack any traps or routes that this cycle's add. That deposit may then still be changing, by tenfold or more. What one reactant deposits otherwise is named at about that share, and etching is a net loss of the metal. Such rates assume an endless supply of gas. Self-limited growth needn't be saturated, since the cycle may clear the residues that stop a reactant by itself. A window is where growth is self-limited, the metal's share of the deposit is within 9 at.% of the film's, the precursor doesn't go on depositing with its residues, and no foreign solid is named. One is named only if it's favoured at the end of every dose (in unlimited growth, of the precursor's), among the elements and the incomplete set of compounds, nearly all binary, that were calculated. The face also has to hold over one atom a nm² of each of its foreign elements, even if only in whole ligands, so a solid may be favoured within a window too. Of several, the one that gains most for each of its atoms is named, though another may be more stable. All four functionals put every checked deposition from a halide, a carbonyl or RuO4 too far uphill, by about half of its enthalpy's mean size, so a lack of growth, or etching, may be false even where they agree.", "doubt": "In the model all sites are alike, and each fragment and top has the best place that was found, so on this face every site can act as the step's edge, and the terraces have no paths of their own. As the precursor lands, a ligand already lets go of much of its hold on the metal, so its binding includes that, and its first barriers aren't those of the whole molecule. Whether a search finds such a form is partly chance, and can make similar precursors' binding differ by over 2 eV. The precursor's carbon has no sink in the model's main runs, so any that stays shuts the face, and limits the growth by assumption. A lack of deposition by the precursor alone, or a window's upper end, is therefore no sign that it's stable. In the other limit, if its carbon can also become graphite with no barrier, which may be too easy, the precursor alone first goes on depositing at 175 °C in rev-vdW-DF2. Only bare C atoms and chains become graphite, so any other fragments can jam the face, and delay that by over 100 K.", "rev-vdW-DF2": {"outcomes": {"50 to 650 °C": "no growth of Ru, with solid C favoured"}, "°C": [100, 150, 200, 250, 300, 350, 400], "Ru in a cycle": [0.0051, 0, 0, 0, 0, 0, 0], "Ru from the precursor alone, with no sink for its carbon": [0.0058, 0, 0, 0, 0, 0, 0], "Ru from the precursor alone, if its residues can form solids, and its carbon graphite, with no barrier": [0.0087, 0, 6.5, 6.1, 17, 140, 960], "C left in broken ligands by its first dose": [10, 17, 17, 17, 18, 18, 18], "at_400_°C_where_the_cycles_give_no_growth": {"left_on_each_nm2": {"C2*": 8.9}, "most_limiting_step": "The face is still slowly filling with C, of which the doses remove less than they bring."}}, "r²SCAN+rVV10": {"outcomes": {"50 to 650 °C": "no growth of Ru, with solid C favoured"}, "°C": [100, 150, 200, 250, 300, 350, 400], "Ru in a cycle": [0.007, 0, 0, 0, 0, 0, 0], "Ru from the precursor alone, with no sink for its carbon": [0.016, 0, 0, 0, 0, 0, 0], "Ru from the precursor alone, if its residues can form solids, and its carbon graphite, with no barrier": [0.012, 0, 0.099, 5.6, 7.2, 28, 200], "C left in broken ligands by its first dose": [8.2, 12, 18, 18, 18, 18, 18], "at_400_°C_where_the_cycles_give_no_growth": {"left_on_each_nm2": {"C2*": 9.2, "O*": 0.59}}}, "optB88-vdW": {"outcomes": {"50 to 650 °C": "no growth of Ru, with solid C favoured"}, "°C": [100, 150, 200, 250, 300, 350, 400], "Ru in a cycle": [0, 0, 0, 0, 0, 0, 0], "Ru from the precursor alone, with no sink for its carbon": [0, 0, 0, 0, 0, 0, 0], "Ru from the precursor alone, if its residues can form solids, and its carbon graphite, with no barrier": [0, 0.014, 6.3, 4.8, 8.6, 65, 480], "earlier_cycles_that_did_grow_where_the_last_doesn't,_if_ten_or_more": {"50 °C": 10}, "C left in broken ligands by its first dose": [17, 18, 18, 18, 18, 18, 18], "at_400_°C_where_the_cycles_give_no_growth": {"left_on_each_nm2": {"C2*": 8.9}, "most_limiting_step": "The face is still slowly filling with C, of which the doses remove less than they bring."}}, "RPBE": {"outcomes": {"50 to 650 °C": "no growth of Ru, with solid C favoured"}, "°C": [100, 150, 200, 250, 300, 350, 400], "Ru in a cycle": [0, 0, 0, 0, 0, 0, 0], "Ru from the precursor alone, with no sink for its carbon": [0, 0, 0, 0, 0, 0, 0], "Ru from the precursor alone, if its residues can form solids, and its carbon graphite, with no barrier": [0, 0, 0.61, 1.7, 8.5, 390, 1000], "C left in broken ligands by its first dose": [18, 18, 17, 17, 17, 16, 13], "at_400_°C_where_the_cycles_give_no_growth": {"left_on_each_nm2": {"C2*": 6.5, "Ru*": 0.073}}}, "rev-vdW-DF2, if every adsorbate crowds every other": {"50 to 650 °C": "no growth of Ru, with solid C favoured"}}, "one_simulated_cycle": {"about": "Cycle 100 of rev-vdW-DF2's simulation at 400 °C, on each nm². Only the largest amounts are given.", "doses": [{"dose": "Ru(dmpd)2", "gases_given_off_less_taken_up": {"CO(g)": 0.018}, "left_after_its_purge": {"C2*": 8.9}}, {"dose": "CH3OH", "gases_given_off_less_taken_up": {"H2(g)": 12, "CH3OH(g)": -11, "HCHO(g)": 9.9, "CO(g)": 0.87}, "left_after_its_purge": {"C2*": 8.9}}]}, "simulated_window_up_to_400_°C": {"rev-vdW-DF2": "none", "r²SCAN+rVV10": "none", "optB88-vdW": "none", "RPBE": "none", "agreement": "No functional has one.", "rev-vdW-DF2, if every adsorbate crowds every other": "none"}}